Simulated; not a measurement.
{"formula": "MgIrPtIn", "space_group": "F-43m", "property": "relaxed structure and formation energy", "method": {"name": "r²SCAN", "program": "our DFT code", "known_error": "On alloys and other crystals with few anions or none in our tests, it missed measured formation enthalpies by 0.05 eV per atom and volumes by 1.5% on average. Its competing phases and elements may have used any of our builds. Put on one zero, their energies agreed within 0.13 meV per atom in nine of ten, but about one magnetic run in fifty ended in another state."}, "notes": ["A learned potential took the relaxation's first steps, and DFT finished it. No distortion of lower symmetry was looked for, except any that an order of spins or orbitals brings, so the crystal may be unstable against one.", "The values with spin–orbit coupling rest on a further run, with no atom moved. All the others leave it out. In our tests on six compounds, our DFT code and VASP differed by 0.01 eV per atom on average in the coupling's effect on the formation energy.", "The hull is built from a list of measured and predicted phases of these elements, in the same method. Most of those were relaxed by a learned potential and then loosely by DFT, which in a few left the potential's cell as it was.", "In our tests the cohesive energies of 22 transition metals missed by 0.4 eV per atom on average, and a compound carries its elements' errors in proportion.", "The states at the Fermi level are averaged over about 0.1 eV.", "The formation energy is relative to hcp Mg, fcc Ir, fcc Pt and tetragonal In.", "Our list of phases has no other structure of this formula, so none was compared."], "values": {"formation_energy_eV_per_atom": -0.506, "energy_above_hull_meV_per_atom": 75, "cohesive_energy_eV_per_atom": 4.73, "band_gap_eV": 0.0, "states_at_fermi_level_per_eV_per_atom": 0.47, "unenhanced_sommerfeld_coefficient_mJ_per_K2_per_mol_of_atoms": 1.11, "density_g_per_cm3": 13.55, "volume_Å3_per_atom": 16.13, "magnetic_order": "none", "list_of_orders": [{"order": "parallel spins", "energy_meV_per_magnetic_atom": -0.7}, {"order": "no moments", "energy_meV_per_magnetic_atom": 0}], "formation_energy_with_spin_orbit_eV_per_atom": -0.476, "band_gap_with_spin_orbit_eV": 0.0, "states_at_fermi_level_with_spin_orbit_per_eV_per_atom": 0.46, "dimensions_of_bonding": 3, "is_polar": false, "nearest_neighbours_Å": {"Ir–In": 2.76, "Mg–Ir": 2.76, "Mg–Pt": 2.76}, "neighbours": {"Mg": "4 Ir at 2.76 Å, 4 Pt at 2.76 Å and 6 In at 3.18 Å", "Ir": "4 Mg at 2.76 Å, 4 In at 2.76 Å and 6 Pt at 3.18 Å", "Pt": "4 Mg at 2.76 Å, 4 In at 2.76 Å and 6 Ir at 3.18 Å", "In": "4 Ir at 2.76 Å, 4 Pt at 2.76 Å and 6 Mg at 3.18 Å"}, "lowest_mixture_of_other_formulas": [{"formula": "PtIn2", "space_group": "Fm-3m", "share_of_atoms": 0.375, "formation_energy_eV_per_atom": -0.608, "structure_is_from": "the Materials Project"}, {"formula": "MgPt", "space_group": "P4/mmm", "share_of_atoms": 0.25, "formation_energy_eV_per_atom": -0.912, "structure_is_by_analogy": true}, {"formula": "Mg2Ir3", "space_group": "C2/m", "share_of_atoms": 0.208, "formation_energy_eV_per_atom": -0.377, "structure_is_from": "the Materials Project"}, {"formula": "MgIr3", "space_group": "Imm2", "share_of_atoms": 0.167, "formation_energy_eV_per_atom": -0.28, "structure_is_by_analogy": true}], "energy_above_that_mixture_meV_per_atom": 75}, "structure": {"cell": {"a": 6.366}, "sites": [["Mg", "4a", 0, 0, 0], ["Ir", "4c", 0.25, 0.25, 0.25], ["Pt", "4d", 0.75, 0.75, 0.75], ["In", "4b", 0.5, 0.5, 0.5]], "relaxed_in": "r²SCAN", "before_relaxation": {"source": "a calculated one from the Alexandria database", "space_group": "F-43m", "cell": {"a": 6.424}, "sites": [["Mg", "4a", 0, 0, 0], ["Ir", "4c", 0.25, 0.25, 0.25], ["Pt", "4d", 0.75, 0.75, 0.75], ["In", "4b", 0.5, 0.5, 0.5]]}}, "notes_on_the_results": {"notes": ["This is the lowest state found from five collinear starts. The list's distances and energies, per Ir or Pt atom, are from rougher runs with fewer k-points, on the structure relaxed from parallel spins. With the two compared states relaxed and with the full k-points, the lowest of them loses its moments."]}, "run_times": {"relaxation_and_ground_state": ["The learned potential PET-MAD, first guess at the structure, which DFT may not use (4 atoms): 10 s on 4 vCPUs (AMD EPYC).", "Our DFT code, r²SCAN single point, 7 runs: from 4 s (4 atoms, 5×5×5 k-mesh, spin-polarised) to 14 s (8 atoms, 256 k-points, spin-polarised, light settings) on 4 vCPUs, summing to 55 s.", "Our DFT code, r²SCAN relaxation, 3 runs (4 atoms, 4 steps): from 9 s (9×9×9 k-mesh, spin-polarised) to 13 s (15×15×15 k-mesh) on 4 vCPUs, summing to 33 s.", "Our DFT code, r²SCAN relaxation, 2 runs (4 atoms, 15×15×15 k-mesh, spin-polarised, 4 steps): 12 s each on 16 vCPUs (AMD EPYC).", "Our DFT code, r²SCAN single point with band energies (4 atoms, 9×9×9 k-mesh, bands at 132 k-points): 7 s on 4 vCPUs (AMD EPYC).", "Our DFT code, r²SCAN single point with density of states (4 atoms, 13×13×13 k-mesh): 12 s on 4 vCPUs (Intel Xeon).", "Our DFT code, r²SCAN+SOC single point with density of states (4 atoms, 13×13×13 k-mesh): 14 s on 16 vCPUs (Intel Xeon).", "Together these used 18 vCPU-minutes."]}}